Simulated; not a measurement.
{"formula": "CaMg2Zn2Sn2", "space_group": "R-3m", "property": "optical response and colour of a metal", "method": {"name": "r²SCAN", "program": "dft", "known_error": "In our tests on 21 metals, its reflectance near 633 nm missed the measured one by 4 percentage points in the median, but by 19 to 28 in copper, TiN and AuAl₂, and in an earlier test by 38 in VN."}, "notes": ["The spectrum is that of independent particles, without local fields or spin–orbit coupling. The free electrons' damping isn't calculated, but taken as 0.1 eV. The transitions between bands are smeared by 0.1 eV, and their lifetimes, which would smooth peaks and dips, are left out.", "A reflectance is a flat surface's at normal incidence, and the colour is that of its mirror reflection in daylight. They and ε are means over polarisations. The film is free-standing and has that mean ε, and the sunlight is AM1.5G. The sphere is far smaller than the wavelength, and a value for a range is a mean over photon energy.", "The lowest plasmon is taken as the first energy at which ε₁ rises through zero with an ε₂ under 2, or under 5 if that zero is sharp. The strongest peak of energy loss can lie far higher. Over 8 eV ε₁ often grazes zero, so the plasmon can be many eV wide, and another zero could have counted. Its energy hasn't been tested against measurement.", "The remaining notes are on the crystal's structure and ground state.", "r²SCAN puts grey tin, the reference for Sn, about 0.1 eV per atom too far below white tin, the metal (against the real difference in Mehl et al., arXiv:2010.07168). So a metal's formation energy can be about 0.1 eV too high for each Sn atom, as our fit to measured intermetallics also finds, with a wide scatter. That changes its energy above the hull only where elemental Sn is a competing phase."], "values": {"unscreened_plasma_energy_of_free_electrons_eV": 3.43, "least_unscreened_plasma_energy_over_polarisations_eV": 2.52, "polarisation_of_plasmon_and_onset": "across c", "lowest_plasmon_eV": 12.48, "interband_onset_eV": 0.4, "reflectance_percent": {"450 nm": 65, "550 nm": 62, "633 nm": 58, "650 nm": 58}, "permittivity_at_633_nm": {"ε1": 8.9, "ε2": 32}, "interband_ε2": {"0.5 eV": 1.7, "0.75 eV": 9.1, "1 eV": 31, "1.25 eV": 32, "1.5 eV": 34, "2 eV": 33, "3 eV": 23, "5 eV": 3.0}, "colour_CIELAB": {"L*": 83, "a*": -2, "b*": -3, "C*": 4}, "sunlight_absorbed_by_an_opaque_piece_percent": 41, "daylight_through_a_10_nm_film_percent": 11, "width_of_hyperbolic_range_eV": 0.0, "absorption_of_a_small_sphere_in_water_um2_per_um3": {"400 to 700 nm": 7.7, "700 to 1350 nm": 2.7}, "mean_interband_ε2_from_800_to_2500_nm": 23}, "structure": {"cell": {"a": 4.635, "c": 25.367}, "sites": [["Ca", "3a", 0, 0, 0], ["Mg", "6c", 0, 0, 0.1384], ["Zn", "6c", 0, 0, 0.4486], ["Sn", "6c", 0, 0, 0.2571]], "relaxed_in": "r²SCAN", "starting_structure": "a calculated one from the Alexandria database"}, "ground_state": {"method": "r²SCAN", "program": "dft", "energy_above_hull_meV_per_atom": 101, "magnetic_order": "none"}, "notes_on_the_results": {"notes": ["The free electrons' plasma energy is 3.43 eV (3.8 across c and 2.5 along c). The plasmon is given for light polarised across c, where the crystal conducts best. That polarisation's ε₁ first rises through zero at 0.55 eV, but with an ε₂ of 11 that is too damped to count as a plasmon. The lowest zero that is sharp, or has little loss, is the plasmon at 12.48 eV.", "Up to 8 eV, the mean ε₂ of the transitions between bands has a local peak of 37 at 2.3 eV. For light polarised across c, the ε₂ of the transitions between bands first reaches 1 at 0.40 eV. A clear window, in which it stays under 1 just above the plasmon, is looked for only where the plasmon lies under 5 eV.", "At 633 nm, by axis, ε is 4.2 + 37i across c and 18 + 22i along c. Depending on the polarisation, it reflects 62% across c and 51% along c, a contrast of 11 points.", "Between 0.5 and 5 eV, a small sphere of it in water absorbs with its most prominent peak at 0.53 eV, where its cross-section for each volume is 4.0 μm² per μm³ and ε is −4.2 + 12i for the polarisation that absorbs most. By 5 eV that cross-section has risen further, to 69. The sphere's plasmon needs ε₁ near −3.5 and a small ε₂.", "From 2.22 eV to 3.13 eV, ε₁ is negative for one polarisation and positive for another, and that is the widest of several such stretches. But to count as hyperbolic it has to be larger in size than ε₂ in both, and no such range is 0.05 eV wide. Within that stretch it comes nearest at 2.43 eV, where ε is −13 + 40i across c and 9.3 + 27i along c."]}, "run_times": {"this_property": ["r²SCAN single point with independent-particle optics (7 atoms, 400 k-points, 92 bands, k·p interpolation between the k-points): 62 s on 4 vCPUs (AMD EPYC)."]}}